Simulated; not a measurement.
{"formula": "Sc2Pd3Ga", "space_group": "P-3m1", "property": "plasma frequency and Fermi velocity", "method": {"name": "r²SCAN", "program": "The DFT code and BoltzTraP2 26.3.1", "known_error": "In our tests on 28 metals, its plasma frequencies missed the measured ones by 13% in the median and were mostly too high, most of all in the magnets Fe and FeSn, at 1.7 and 2.6 times the measured."}, "notes": ["BoltzTraP2 interpolated the bands from 846 irreducible k-points. The sums over the Fermi surface are at 300 K, without spin–orbit coupling. The plasma frequency is Drude's, unscreened. All electrons are taken to have one mean free path λ, which isn't calculated. Correlations that make electrons heavier are left out."], "structure": {"cell": {"a": 4.548, "c": 11.104}, "sites": [["Sc", "1a", 0, 0, 0], ["Sc", "1b", 0, 0, 0.5], ["Sc", "2d", "1/3", "2/3", 0.1796], ["Pd", "2c", 0, 0, 0.2536], ["Pd", "2d", "1/3", "2/3", 0.4249], ["Pd", "2d", "1/3", "2/3", 0.9132], ["Ga", "2d", "1/3", "2/3", 0.6663]], "relaxed_in": "r²SCAN", "starting_structure": "a calculated one from the Alexandria database"}, "values": {"plasma_frequency_eV": 4.26, "rms_fermi_velocity_1e5_m_per_s": 4.55, "resistivity_times_mean_free_path_1e-16_ohm_m2": 13.2, "lowest_plasma_frequency_eV": 4.12, "highest_plasma_frequency_eV": 4.55, "resistivity_times_mean_free_path_along_best_axis_1e-16_ohm_m2": 11.9, "resistivity_times_mean_free_path_along_worst_axis_1e-16_ohm_m2": 13.9}, "ground_state": {"method": "r²SCAN", "program": "dft", "energy_above_hull_meV_per_atom": 24, "magnetic_order": "none"}, "notes_on_the_results": {"notes": ["The plasma frequency is 4.12 eV in the ab plane and 4.55 along c, with a root mean square of 4.26. On their own k-mesh, these sums have 0.56 states per eV and atom at the Fermi level.", "The resistivity times λ is 13.9 × 10⁻¹⁶ Ω m² in the ab plane and 11.9 along c, with a harmonic mean of 13.2."]}, "run_times": {"this_property": ["r²SCAN single point with band energies (12 atoms, 243 k-points, bands at 54 k-points): 25 s on 4 vCPUs (AMD EPYC).", "r²SCAN single point with band energies, 6 runs (12 atoms, 243 k-points): from 10 s (bands at 119 k-points) to 32 s (bands at 846 k-points) on 16 vCPUs (AMD EPYC), summing to 1.9 min.", "BoltzTraP2, band interpolation and Boltzmann transport, 4 runs (12 atoms, 7 bands): from 4 s (54 irreducible k-points) to 7 s (846 irreducible k-points) on 4 vCPUs (AMD EPYC), summing to 20 s.", "Together these used 33 vCPU-minutes."]}}